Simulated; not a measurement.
{"formula": "C7H6CuN4", "space_group": "Cmcm", "property": "Bader charges", "method": {"name": "r²SCAN+rVV10, with Bader's analysis of the density", "program": "our DFT code", "known_error": "In our tests on over 100 crystals, our DFT code's and VASP's mean charges of an element differed by 0.01 e in the median, and by about 0.3 e at most, in perchlorates, where our DFT code's match a calculation with all the electrons."}, "notes": ["Sites are numbered by element in the order of the structure's list, and are given only where an element's atoms differ by 0.05 e or more.", "A Bader charge is not an oxidation state: in a salt it's usually smaller, and in an alloy it also counts how the atoms share the space.", "Our own script averages the atoms' charges, and gives any maximum of the density on a bond between two like atoms of a non-metal or metalloid to those atoms.", "The remaining notes are on the crystal's structure and ground state.", "Without a U, the gap in r²SCAN+rVV10 of a compound with moments on an open d shell can be several times too narrow.", "r²SCAN+rVV10 can choose the wrong magnetic order, or give one to a crystal that really has none."], "values": {"mean_charges_e": {"Cu": 1.08, "C": 0.26, "N": -0.81, "H": 0.06}, "charges_of_unlike_sites_e": {"C1": 0.06, "C2": -0.01, "C3": 0.44, "H1": 0.01, "H2": 0.08}, "mean_basin_volumes_Å3": {"Cu": 12.2, "C": 10.2, "N": 11.7, "H": 6.8}}, "structure": {"cell": {"a": 8.863, "b": 11.738, "c": 7.28}, "sites": [["Cu", "4a", 0, 0, 0], ["C", "4c", 0, 0.2652, 0.25], ["C", "8g", 0.1417, 0.3348, 0.25], ["C", "16h", 0.2219, 0.376, 0.0996], ["N", "16h", 0.1576, 0.0645, 0.6576], ["H", "8f", 0, 0.2095, 0.1289], ["H", "16h", 0.1994, 0.3665, 0.5454]], "relaxed_in": "r²SCAN+rVV10", "starting_structure": "a measured one from the Crystallography Open Database"}, "ground_state": {"method": "r²SCAN+rVV10", "program": "our DFT code", "energy_above_hull_meV_per_atom": 271, "magnetic_order": "antiferromagnetic"}, "notes_on_the_results": {"notes": ["The basins leave out 10% of the cell, where the density is under 0.001 electrons per bohr³."]}, "run_times": {"this_property": ["Our DFT code, r²SCAN+rVV10 single point with Bader charges (36 atoms, 5×5×5 k-mesh, spin-polarised): 70 s on 16 vCPUs (AMD EPYC)."]}}